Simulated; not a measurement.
{"formula": "TaP4S4Cl5", "space_group": "P-1", "property": "relaxed structure and formation energy", "method": {"name": "r²SCAN+rVV10", "program": "dft", "known_error": "On crystals of molecules or chains in our tests, it missed measured formation enthalpies by 0.07 eV per atom and volumes by 3% on average. Its competing phases and elements may have used any of our builds. Put on one zero, their energies agreed within 0.13 meV per atom in nine of ten, but about one magnetic run in fifty ended in another state."}, "notes": ["The values with spin–orbit coupling rest on a further run, with no atom moved. All the others leave it out.", "The hull is built from a list of measured and predicted phases of these elements, in the same method. Most of those were relaxed by a learned potential and then loosely by DFT, which in a few left the potential's cell as it was.", "In our tests the cohesive energies of 22 transition metals missed by 0.4 eV per atom on average, and a compound carries its elements' errors in proportion.", "The cohesive energy is relative to free atoms, and not to free molecules.", "A label such as P1 counts that element's sites, in the structure's order.", "Our list of phases has no other structure of this formula, so none was compared."], "caution": "Some of these results are doubtful; see the notes after them.", "structure": {"cell": {"a": 6.524, "b": 9.055, "c": 13.057, "alpha": 77.88, "beta": 87.64, "gamma": 69.07}, "sites": [["Ta", "2i", 0.1294, 0.259, 0.3359], ["P", "2i", 0.0784, 0.0662, 0.8368], ["P", "2i", 0.1242, 0.6087, 0.0688], ["P", "2i", 0.1222, 0.5615, 0.2533], ["P", "2i", 0.3132, 0.8328, 0.171], ["S", "2i", 0.1383, 0.1647, 0.9618], ["S", "2i", 0.1422, 0.2406, 0.7161], ["S", "2i", 0.379, 0.703, 0.0484], ["S", "2i", 0.3792, 0.626, 0.2944], ["Cl", "2i", 0.1306, 0.6176, 0.5532], ["Cl", "2i", 0.1451, 0.6535, 0.7966], ["Cl", "2i", 0.1295, 0.0015, 0.384], ["Cl", "2i", 0.3914, 0.2097, 0.2062], ["Cl", "2i", 0.4056, 0.2403, 0.4493]], "relaxed_in": "r²SCAN+rVV10", "before_relaxation": {"source": "a calculated one from the Materials Project", "space_group": "P-1", "cell": {"a": 7.087, "b": 9.639, "c": 14.117, "alpha": 76.37, "beta": 86.89, "gamma": 68.85}, "sites": [["Ta", "2i", 0.1316, 0.2632, 0.3319], ["P", "2i", 0.0731, 0.0832, 0.8355], ["P", "2i", 0.1181, 0.6152, 0.0752], ["P", "2i", 0.1185, 0.5601, 0.2487], ["P", "2i", 0.2903, 0.8235, 0.1703], ["S", "2i", 0.1262, 0.1716, 0.952], ["S", "2i", 0.1262, 0.2527, 0.7224], ["S", "2i", 0.3514, 0.7068, 0.0554], ["S", "2i", 0.3541, 0.6243, 0.2851], ["Cl", "2i", 0.1128, 0.6222, 0.5654], ["Cl", "2i", 0.1233, 0.6577, 0.7901], ["Cl", "2i", 0.1422, 0.017, 0.3844], ["Cl", "2i", 0.3751, 0.219, 0.2111], ["Cl", "2i", 0.3829, 0.2523, 0.4362]]}}, "values": {"formation_energy_eV_per_atom": -0.806, "energy_above_hull_meV_per_atom": 7, "cohesive_energy_eV_per_atom": 3.76, "band_gap_eV": 1.88, "gap_is_direct": true, "least_direct_gap_eV": 1.88, "density_g_per_cm3": 2.88, "volume_Å3_per_atom": 25.14, "magnetic_order": "none", "formation_energy_with_spin_orbit_eV_per_atom": -0.806, "band_gap_with_spin_orbit_eV": 1.8, "least_direct_gap_with_spin_orbit_eV": 1.8, "dimensions_of_bonding": 0, "is_polar": false, "nearest_neighbours_Å": {"P–S": 2.09, "Ta–Cl": 2.28}, "neighbours": {"Ta": "5 Cl at 2.28 to 2.35 Å and 1 P at 2.71 Å [TaCl₅P octahedron, angles 79 to 100°]", "P1, P2 and P4": "2 S at 2.11 to 2.13 Å (95 to 96° apart) and 1 P at 2.36 to 2.38 Å", "P3": "2 S at 2.09 Å (99° apart), 1 P at 2.36 Å and 1 Ta at 2.71 Å", "S1, S2, S3 and S4": "2 P at 2.09 to 2.13 Å (96 to 100° apart)", "Cl1, Cl2, Cl3, Cl4 and Cl5": "1 Ta at 2.28 to 2.35 Å"}, "lowest_mixture_of_other_formulas": [{"formula": "PS", "space_group": "P2_1/c", "share_of_atoms": 0.571, "formation_energy_eV_per_atom": -0.182, "structure_is_by_analogy": true}, {"formula": "TaCl5", "space_group": "C2/m", "share_of_atoms": 0.429, "formation_energy_eV_per_atom": -1.654, "structure_is_from": "the Materials Project"}], "energy_above_that_mixture_meV_per_atom": 7}, "notes_on_the_results": {"notes": ["DFT reaches this structure both by itself and after a learned potential has taken the relaxation's first steps. No distortion of lower symmetry was looked for, except any that an order of spins or orbitals brings, so the crystal may be unstable against one.", "The strongest bonds, judged by their lengths, form separate TaP₄S₄Cl₅ groups, and the shortest contact between those is Cl–Cl at 3.41 Å.", "The formation energy is relative to bcc Ta, black P (measured enthalpies usually start from red P or else from white P, which lies higher), orthorhombic S₈ and Cl₂ molecules.", "The PS in the mixture lies 24 meV per atom below a measured form, which is in space group C2/c (COD 2106562).", "No moments survive from a start with parallel spins.", "The band gap is direct, at Γ.", "In our tests on crystals of molecules, so narrow a gap in r²SCAN+rVV10 was typically 25 to 40% narrower than HSE06's."]}, "run_times": {"relaxation_and_ground_state": ["The learned potential PET-MAD, first guess at the structure, which DFT may not use (28 atoms): 12 s on 4 vCPUs (AMD EPYC).", "r²SCAN+rVV10 single point, 3 runs (28 atoms): from 9 s (12 k-points) to 13 s (18 k-points, spin-polarised) on 16 vCPUs (AMD EPYC), summing to 34 s.", "r²SCAN+rVV10 relaxation, 4 runs (28 atoms): from 14 s (8 k-points, 7 steps) to 24 s (18 k-points, 9 steps) on 16 vCPUs (AMD EPYC), summing to 75 s.", "r²SCAN+rVV10 single point with band energies, 2 runs (28 atoms, 18 k-points): 14 s (bands at 30 k-points) and 22 s (bands at 70 k-points) on 16 vCPUs (AMD EPYC).", "r²SCAN+rVV10+SOC single point with band energies (28 atoms, 12 k-points, bands at 12 k-points): 22 s on 16 vCPUs (AMD EPYC).", "Together these used 45 vCPU-minutes."]}}